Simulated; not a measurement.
{"film": "amorphous Ga–Zn oxide (Ga:Zn = 1:1)", "defect": "an added water molecule", "series": "Water molecules in amorphous Ga–Zn oxide (Ga:Zn = 1:1), from site to site", "method": "Plane-wave PAW DFT in our DFT code, at the one k-point (¼, ¼, ¼) and at the film's own fixed lattice. r²SCAN found the structures, with the middle of a smooth cutoff at 330 eV in the searches and then at 540 eV. HSE06, DD-PBE0 and HISS are single points at those structures, at 510 eV. DD-PBE0 has 1/ε∞ = 0.306 of exact exchange, by the film's calculated ε∞, and HISS is a double range-separated hybrid. An even number of electrons was relaxed without spin, and then tested for a lower magnetic state in r²SCAN, but not in the hybrids. \"HSE06, relaxed\" is no single point, but has each structure converged again in HSE06. At each charge DFT relaxed starting structures about the site. Where a first round of those gave a form of the wanted sort, with an even number of electrons, a learned potential proposed more. The lowest form of that sort was taken, which needn't be the lowest in the cell. Where hops were searched, it then settled, step by step, into any lower minimum that it reaches with its charge kept, either over less than 0.2 eV or, if that minimum is no hop away, by a way no higher than its lowest hop. The film wasn't annealed about it. Only the neutral molecule was searched, whole or split into two hydroxyls. For those, each H in turn was also tried on every O within 6 Å of the chosen one, so they needn't be neighbours. The first starts lay within about 3.5 Å of the chosen O, and were followed wherever they relaxed to. No dispersion correction was added, which would lower a molecule's energy in the film. Its turning and rattling are treated as harmonic vibrations, which is crude in a wide void. A formation energy counts from the free molecule at rest. The edges are from a 2×2×2 mesh through Γ. Electrons that spread over more than a quarter of the atoms are the band's, and give no value. Atoms' charges and spins, lengths and harmonic wavenumbers are r²SCAN's, the last with all but the defect's own atoms held. A free energy adds the ideal gases, those atoms' modes and an O₂'s spin states, less the chosen O's three modes for each O of the film that those atoms include or replace, and no other change in the film's vibrations or edges. To see whether the glass itself had relaxed, each of r²SCAN's forms was undone and relaxed, which can miss a gain. A form one hop away wasn't, and may include one. It's the end of a hop that was recorded, and others may end lower. In, Ga and Zn count as bonded to O, F or N within 2.65, 2.35 and 2.5 Å, and to Cl within 0.35 more. Two anions are bonded within 2.1 Å, or 2.3 with Cl. A metal's count of O leaves out an added O₂. Its bond to O is broken or made if it passes that length by 0.15 Å on both sides. Coordinates are in Å from the middle of the defect's anions, or from the O that has most of a lone hole, as are a form's distances to the chosen site and to other forms. The film's change leaves out any atom that is added or taken out, with its bonds.", "film's_making": "The film is modelled by 8 cubic, periodic and stoichiometric cells of 162 atoms, with no surface and no hydrogen of their own. A learned potential cooled each from a melt, at 10 K/ps from 1,900 to 700 K, at no pressure. r²SCAN relaxed the cells to zero pressure, though a cube keeps a shear stress of about 1 GPa, and aged them: it put a vacancy (neutral, and +2) or a proton at each O, or a hydride beside each metal atom, relaxed, undid that and relaxed again, and kept any form that was over 0.04 eV lower with no O–O or metal–metal bond. A wider search can still find lower ones. A sputtered or ALD film isn't made so, and its structure may differ.", "known_errors": "At 30 sites of ten such defects in three compositions, r²SCAN's search was repeated with up to twice the starts and other random shakes. Of their 55 forms, 51 kept their energy within 0.05 eV. The other four differed by 0.3 to 0.5 eV (20 to 35% of r²SCAN's mean gap), two each way, so a search can miss a lower form. In cells four times as large, relaxed again in r²SCAN at the lower cutoff and with no new search, 55 formation energies moved by 0.13 eV, and 39 levels by 0.12 (root mean squares; both about 9% of that gap). Those of charged added O, of two holes and of two trapped electrons moved by up to 0.5. At the same structures, 16 r²SCAN levels differed in VASP by 0.04 eV, and 47 formation energies by 0.08 (root mean squares; 3 and 6% of that gap).", "lab_check": "No energy or level of this defect in an amorphous film was compared with a measurement, so those and their trends with composition are unchecked. In crystals, the enthalpies of making Zn(OH)₂, GaOOH and In(OH)₃ from their metals' oxides and water vapour were compared with measured ones, at 298 K and with r²SCAN's harmonic modes. HSE06's were 20% off (0.14 eV for each H₂O; a root mean square), within our bar of 0.2 eV, DD-PBE0's 19%, HISS's 18% and r²SCAN's 6%. HSE06's changes between metals were off by 97% of the measured changes (0.2 eV), which misses our bar of 50%, mostly as it binds GaOOH's water too weakly. The other hybrids' were about as far off, and r²SCAN's by 25%.", "cell": {"atoms": "Ga36 Zn36 O90", "side_Å": 12.65, "film's_density_g/cm³": 5.17}, "site": "cell 8, site 145, an O that was chosen beside its cell's widest void", "cell's_gap_eV": {"r²SCAN": 1.34, "HSE06": 2.56, "DD-PBE0": 3.82, "HISS": 3.46, "HSE06, relaxed": 2.6}, "charges": [{"charge": "0", "starting_structures": "171", "it_is": "two hydroxyls", "its_anions": [{"atom": "O", "its_metals_(and_how_many_O_each_has)": "Ga at 1.88 Å (5 O), Ga at 1.98 Å (5 O)", "Bader_charge_e": -1.3}, {"atom": "O", "its_metals_(and_how_many_O_each_has)": "Ga at 2.00 Å (5 O), Ga at 2.14 Å (5 O), Ga at 2.20 Å (5 O)", "Bader_charge_e": -1.28}], "hydrogen": [{"nearest_O_Å": 0.965, "next_O_Å": 2.58, "between_those_O_Å": 3.38, "nearest_O's_metals": "Ga at 2.00 Å (5 O), Ga at 2.14 Å (5 O), Ga at 2.20 Å (5 O)", "other_H_Å": 4.135, "Bader_charge_e": 0.59}, {"nearest_O_Å": 0.994, "next_O_Å": 1.67, "between_those_O_Å": 2.64, "nearest_O's_metals": "Ga at 1.88 Å (5 O), Ga at 1.98 Å (5 O)", "other_H_Å": 4.135, "Bader_charge_e": 0.63}], "from_the_chosen_site_Å": 3.86, "film's_change": {"furthest_move": "O by 0.56 Å", "move_over_0.5_Å": "1 O"}, "its_own_atoms'_wavenumbers_cm⁻¹": [3764, 3122, 1187, 889, 716, 696, 567, 508, 408, 309, 288, 170], "formation_energy_eV": {"r²SCAN": -0.62, "HSE06": -0.27, "DD-PBE0": -0.31, "HISS": -0.31, "HSE06, relaxed": -0.27}, "to_add_for_a_free_energy_eV": {"against": "0.01 bar of H₂O", "100 °C": 0.84}, "lowest_form_of_the_other_sort": {"it_is": "a whole molecule", "its_anions": [{"atom": "O", "its_metals_(and_how_many_O_each_has)": "Ga at 2.18 Å (5 O)", "Bader_charge_e": -1.25}], "hydrogen": [{"nearest_O_Å": 0.978, "next_O_Å": 1.85, "between_those_O_Å": 2.75, "nearest_O's_metals": "Ga at 2.18 Å (5 O)", "other_H_Å": 1.574, "Bader_charge_e": 0.62}, {"nearest_O_Å": 0.984, "next_O_Å": 1.95, "between_those_O_Å": 2.92, "nearest_O's_metals": "Ga at 2.18 Å (5 O)", "other_H_Å": 1.574, "Bader_charge_e": 0.62}], "from_the_chosen_site_Å": 4.42, "film's_change": {"furthest_move": "O by 1.28 Å", "move_over_0.5_Å": "2 O and 1 Zn", "bonds_broken": "1 Ga–O and 1 Zn–O", "bonds_made": "1 Zn–O"}, "its_own_atoms'_wavenumbers_cm⁻¹": [3463, 3382, 1654, 866, 760, 582, 329, 237, 204], "formation_energy_eV": {"r²SCAN": -0.44, "HSE06": -0.12, "DD-PBE0": -0.17, "HISS": -0.19, "HSE06, relaxed": -0.12}, "to_add_for_a_free_energy_eV": {"against": "0.01 bar of H₂O", "100 °C": 0.86}}}], "two_hydroxyls_over_the_whole_molecule_eV": {"r²SCAN": -0.17, "HSE06": -0.15, "DD-PBE0": -0.13, "HISS": -0.12, "HSE06, relaxed": -0.15}, "note_on_the_runs": "A run of rough relaxations has up to four, with the time of all and the steps of the longest.", "run_times": ["rough r²SCAN relaxations of a search, in our DFT code, 47 runs (162 to 165 atoms): 56 to 1,931 s each on 4 vCPUs (AMD EPYC, Intel Xeon).", "relaxations with a learned potential, and not DFT (165 atoms): 6 s on one shared H100.", "r²SCAN relaxation and single point, in our DFT code, 3 runs (162 to 165 atoms): 194 to 471 s each on 8 vCPUs (AMD EPYC, Intel Xeon).", "single points in HSE06, DD-PBE0, HISS, with the search for lower states, in our DFT code, 3 runs (162 to 165 atoms): 39 to 46 s each on one H100.", "HSE06 relaxation and single point, in our DFT code, 3 runs (162 to 165 atoms): 25 to 37 s each on one H100.", "r²SCAN force constants by finite differences, in our DFT code, 3 runs (162 to 165 atoms): 233 to 1,287 s each on 8 vCPUs (AMD EPYC, Intel Xeon).", "the molecule H₂O in each method, with its modes, in our DFT code (3 atoms): 168 s on 8 vCPUs (AMD EPYC).", "single points in r²SCAN, HSE06, DD-PBE0, HISS, with the search for lower states, in our DFT code (162 atoms): 129 s on one H100.", "single points in HSE06, with the search for lower states, in our DFT code (162 atoms): 43 s on one H100."]}